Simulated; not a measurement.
{"formula": "Fe3B7O13Cl", "space_group": "R3c", "property": "lattice thermal conductivity", "of": {"temperature_K": 300}, "method": {"name": "the phonons' Boltzmann equation with three-phonon, four-phonon and isotope scattering but none by spins, and wave-like tunnelling between branches, on forces from r²SCAN+U", "program": "The DFT code, phono3py 4.13 and FourPhonon 1.3, with our own scripts for the force constants", "known_error": "In our test of r²SCAN near 300 K on 44 crystals that are bonded in three dimensions, it lay typically 13% above single crystals' measured values and 50% above polycrystals', and one in ten was off by a factor of 2. None of those was a metal or a magnet, or held hydrogen."}, "notes": ["The conductivity is a mean over directions, for the perfect lattice as it is at 0 K, whether or not that survives to this temperature.", "The force constants were fitted to the forces in 48 randomly displaced supercells, with Born charges found by perturbation theory with PBEsol+U, on the crystal as relaxed in that, with a U of 3.5 eV on Fe.", "The forces are those of the antiferromagnetic state that was calculated, at 0 K. Heat that the spins carry is left out, and so is their scattering of phonons. That scattering would lower the lattice's part, above all where the spins are disordered. In our test at 300 K, MnF₂, MnO and MnTe, and NiO and Fe₂O₃ with a U, came out at 0.7 to 1.4 times their measured conductivities, but Cr₂O₃ at 3.4 times.", "The strongest bonds set the cubic forces' share, which says little of a loosely held atom.", "The carriers' medians are weighted by the heat that each mode carries, and that of the free path needn't be the product of the other two. These medians follow whichever modes still carry the heat, so more scattering can raise them.", "Branches are counted from the lowest at each wavevector.", "The phonons' mesh has 225 wavevectors, and a listed mode's share of the heat is that of all its equivalent wavevectors together. The modes nearest Γ also stand for the longer waves that the mesh misses, so their shares, and those of the lowest frequencies, depend on the mesh.", "Tunnelling between branches is in the conductivity, and is left out of the shares of the heat and of the medians.", "The heat capacity and the diffusivity too are the vibrations' alone.", "Wavevectors q are in the reciprocal axes of the conventional cell.", "The remaining notes are on the crystal's structure and ground state.", "In our tests on oxides, the gap in r²SCAN with a U missed measured ones by 0.5 eV on average, and was about as often too wide as too narrow.", "r²SCAN+U can choose the wrong magnetic order, or give one to a crystal that really has none."], "structure": {"cell": {"a": 8.639, "c": 21.053}, "sites": [["Fe", "18b", 0.0381, 0.5184, 0], ["B", "6a", 0, 0, 0.1094], ["B", "18b", 0.0051, 0.501, 0.2558], ["B", "18b", 0.0997, 0.2023, 0.4773], ["O", "6a", 0, 0, 0.493], ["O", "18b", 0.0009, 0.1591, 0.612], ["O", "18b", 0.0231, 0.2246, 0.9185], ["O", "18b", 0.0303, 0.4443, 0.6943], ["O", "18b", 0.0752, 0.3786, 0.1354], ["Cl", "6a", 0, 0, 0.2738]], "relaxed_in": "r²SCAN+U (U = 2.5 eV on Fe)", "starting_structure": "a measured one from the Crystallography Open Database"}, "values": {"conductivity_W_per_m_K": 9.8, "conductivity_by_axis_W_per_m_K": {"a": 9.2, "b": 9.2, "c": 11}, "isotopically_pure_conductivity_W_per_m_K": 9.9, "conductivity_in_100_nm_grains_W_per_m_K": 5.1, "conductivity_by_axis_within_one_100_nm_grain_W_per_m_K": {"a": 4.9, "b": 4.9, "c": 5.3}, "frequency_below_which_heat_is_carried_in_100_nm_grains_cm-1": {"50%": 91, "90%": 332}, "percent_of_heat_by_the_lowest_three_branches_in_100_nm_grains": 54, "lattice_thermal_diffusivity_mm2_per_s": 4.1, "isochoric_heat_capacity_MJ_per_m3_K": 2.4, "heat_carriers": {"median_free_path_nm": 110, "median_speed_km_per_s": 4.3, "median_lifetime_ps": 19, "percent_of_heat_capacity_that_carries_half_the_heat": 0.37}, "frequency_below_which_heat_is_carried_cm-1": {"50%": 71, "90%": 230}, "percent_of_heat_by_frequency_cm-1": {"0 to 50": 38, "50 to 100": 39, "100 to 150": 7, "150 to 200": 4, "200 to 250": 3, "250 to 300": 2, "300 to 350": 2, "over 350": 4}, "percent_of_heat_by_branch": {"1": 29, "2": 27, "3": 20, "4": 2, "5": 1, "6": 0, "7 to 144": 22}, "modes_that_carry_the_most_heat": [{"branch": 1, "at": "q = (1/5, 0, 0)", "equivalent_wavevectors": 6, "frequency_cm-1": 43, "speed_km_per_s": 4.5, "lifetime_ps": 68, "percent_of_heat": 7.6}, {"branch": 3, "at": "q = (1/5, 0, 0)", "equivalent_wavevectors": 6, "frequency_cm-1": 76, "speed_km_per_s": 7.4, "lifetime_ps": 19, "percent_of_heat": 5.5}, {"branch": 3, "at": "q = (0, 0, 1/3)", "equivalent_wavevectors": 2, "frequency_cm-1": 42, "speed_km_per_s": 7.8, "lifetime_ps": 89, "percent_of_heat": 5.3}, {"branch": 2, "at": "q = (1/5, 0, 0)", "equivalent_wavevectors": 6, "frequency_cm-1": 45, "speed_km_per_s": 4.8, "lifetime_ps": 39, "percent_of_heat": 5.1}, {"branch": 2, "at": "q = (0, 0, 1/3)", "equivalent_wavevectors": 2, "frequency_cm-1": 26, "speed_km_per_s": 4.7, "lifetime_ps": 180, "percent_of_heat": 3.9}, {"branch": 1, "at": "q = (0, 0, 1/3)", "equivalent_wavevectors": 2, "frequency_cm-1": 26, "speed_km_per_s": 4.7, "lifetime_ps": 180, "percent_of_heat": 3.9}, {"branch": 1, "at": "q = (1/5, 0, 1/3)", "equivalent_wavevectors": 6, "frequency_cm-1": 50, "speed_km_per_s": 4.3, "lifetime_ps": 45, "percent_of_heat": 3.7}, {"branch": 2, "at": "q = (1/5, 0, 1/3)", "equivalent_wavevectors": 6, "frequency_cm-1": 54, "speed_km_per_s": 4.7, "lifetime_ps": 37, "percent_of_heat": 3.6}], "heat_capacity_weighted_anharmonic_linewidth_percent_of_frequency": 0.93, "cubic_forces_at_classical_thermal_displacements_percent_of_harmonic": 11, "four_phonon_percent_of_heat_carrying_phonons_scattering": 4, "tunnelling_percent_of_conductivity": 6}, "ground_state": {"method": "r²SCAN+U", "program": "dft", "energy_above_hull_meV_per_atom": 0, "magnetic_order": "antiferromagnetic"}, "notes_on_the_results": {"notes": ["The conductivity would be 5% higher without four-phonon scattering, and unchanged in the relaxation-time approximation.", "Our own correction for the longest sound waves, which phono3py's mesh samples poorly, gives 16% of the conductivity.", "The grains' walls are taken to scatter every phonon. The conductivity in grains includes 0.61 W/(m K) of tunnelling, which was calculated again with the walls' scattering added to the modes' widths. The values by axis within one grain include tunnelling.", "Tunnelling isn't calculated again for the mean values without four-phonon scattering and with one isotope of each element, but is held at 0.62 W/(m K).", "By the fitted force constants, the lowest optical mode at Γ is 94 cm⁻¹, with 70% of its kinetic energy on Fe and 22% on Cl; and the lowest mode of the waves that double the cell, at q = (0, 0, 3/2), is 84 cm⁻¹, moving the atoms mostly perpendicular to c, with 56% of its kinetic energy on Fe, 21% on O and 16% on Cl. A mode can be low because its atoms are heavy, so these shares needn't show which atom is held most loosely.", "A separate calculation of its harmonic spectrum, by frozen waves, found no imaginary mode at its own wavevectors."]}, "run_times": {"this_property": ["Drawing of randomly displaced supercells: 9 s on 4 vCPUs (AMD EPYC).", "r²SCAN+U single point, 52 runs (spin-polarised): from 52 s (144 atoms, 2 k-points) to 25 min (240 atoms, 4 k-points) on 16 vCPUs, summing to 4.0 h.", "PBEsol+U single point, 3 runs (48 atoms, spin-polarised): from 26 s (3×3×3 k-mesh) to 59 s (108 k-points) on 16 vCPUs (Intel Xeon), summing to 1.9 min.", "PBEsol+U search for the lowest filling of the orbitals (48 atoms, 9 k-points, spin-polarised, light settings): 3.6 min on 4 vCPUs (Intel Xeon).", "PBEsol+U relaxation (48 atoms, 3×3×3 k-mesh, spin-polarised, 6 steps): 68 s on 16 vCPUs (Intel Xeon).", "PBEsol+U single point with band energies, 2 runs (48 atoms, 108 k-points, spin-polarised): 76 s (bands at 25 k-points) and 1.7 min (bands at 44 k-points) on 16 vCPUs (Intel Xeon).", "PBEsol+U DFPT permittivity and Born charges with their ground state (48 atoms, 3×3×3 k-mesh, spin-polarised): 19 min on 16 vCPUs (Intel Xeon).", "phono3py and FourPhonon, phonon Boltzmann transport with three-phonon scattering and randomly sampled four-phonon processes, after a fit of force constants to given forces (48 atoms, 225 three-phonon q-points): 18 min on 16 vCPUs (AMD EPYC).", "Together these used 76 vCPU-hours."]}}